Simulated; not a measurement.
{"material": "amorphous SiO₂/largely crystalline HfO₂ with an oxide layer of Ce", "family": "dipole layers between amorphous silica and largely crystalline hafnia", "design": {"dopant": "Ce", "codopant": null, "share": 50}, "added_cations_1e14_per_cm2": {"Ce": 7.26}, "method": "Learned potentials made this structure. NEP89 quenched the two films, and PET-MAD relaxed them, and then, with every mass set to 25 u, melted the middle of the stack at 5000 K, held it at 3200 K for 4.5 ps, cooled it to 1400 K in 9 ps and then to 100 K, and relaxed it. r²SCAN at 500 eV (PAW, Γ point, dipole correction) then relaxed it for up to 12 steps, towards 0.12 eV/Å. Atoms tagged 0 stayed where the potentials put them, and those tagged 2 moved as one body. The undoped stacks' and crystalline oxides' values were calculated beforehand in the DFT code, with the same PAW files. A threshold shift is the vacuum step of a blank, which is the same stack with a layer of HfO₂, less this stack's.", "check_against_measurements": "This method missed its check: for six elements, differences between mean shifts were 0.32 V off, where 0.25 was allowed and predicting no change gives 0.44. That supports a large change's direction, and not its size. The other quantities are unchecked. No measured shift was compared for Ce.", "limits": "There is no silicon channel, gate metal or fixed charge, and the layer was put at the interface by hand. The potentials have no explicit long-range electrostatics. PET-MAD's energies favour large dipoles more than r²SCAN's do, so it probably exaggerates differences between layers. The slab's free faces can set its gap. The melt's height is fixed by an assumed volume for each oxide, which the added thickness mostly repeats.", "note": "This is one small glass. Its step scatters from glass to glass by 0.6 to 1.2 V, depending on the layer, so only the mean of many is a prediction. A state's shares are as the DFT code divides it among the atoms, and another division would give other shares.", "zero_of_the_shifts": "The blank only adds HfO₂ to HfO₂, which should shift nothing, yet its vacuum step lies 0.26 ± 0.05 V from that of the stack with no layer, for an unknown cause. So the zero of these shifts is unsure by about that much, and those from the blank were mostly more negative than the measured ones.", "threshold_shift_of_all_cells_V": {"mean": -0.481, "standard_error": 0.057, "cells": 124, "mean_from_the_stack_with_no_layer": -0.22}, "r2SCAN": {"vacuum_step_hafnia_less_silica_eV": -1.355, "slab_gap_eV": 1.347, "highest_filled_state_shares": {"Si": 0.0, "O": 0.95, "Hf": 0.04, "Ce": 0.0}, "lowest_empty_state_shares": {"Si": 0.0, "O": 0.04, "Hf": 0.0, "Ce": 0.96}, "threshold_shift_V": -0.423, "largest_force_left_eV_per_angstrom": 0.183, "dopants": {"Ce": {"effective_coordination_number": 5.28, "oxygen_bond_angstrom": 2.245, "share_of_its_oxygens_on_Si": 0.41, "share_of_its_oxygens_on_Hf": 0.59}}, "Si_O_Si_bridges": 40, "oxygens_on_one_Si": 16, "O_O_bonds": 0}, "structure_from_the_learned_potentials": {"cell_angstrom": [10.5, 10.5, 30.0], "elements": "Si O O Si O O O O O O O O O O Si O O O O Si O Si O Si O O O Si O O Si O Si Si O O O O O Si O O Si Si Si Si Si O O O O O O Si Si O O O Si Si Si Si O O O O O O Si Si O O O O O Hf O O Hf Hf O O O Hf Hf O Hf O Hf O O Hf O O O O O O O O O O Hf Hf O Hf O Hf Hf Hf O O Hf O O O O O O O O Hf O O O O O O Hf O O Hf O Hf Hf O Hf O Hf Hf Hf O O O O O Ce O O O O O Ce Ce O O Ce O Ce Ce O O Ce O Ce O O O", "tags": "011000001100101101111111010100100110011011101011111001101100001100000110122221121212221222111222221221211121111121112211121121211222111122212122111111111111111111111111", "positions_angstrom": [[5.218, 5.362, 8.245], [7.797, 6.372, 13.961], [9.261, 5.624, 10.574], [4.324, 3.213, 6.356], [1.137, 1.319, 6.172], [6.629, 0.207, 6.374], [0.399, 10.289, 8.326], [4.559, 6.758, 7.686], [1.88, 1.774, 10.37], [5.636, 10.404, 15.564], [2.836, 3.386, 5.714], [2.194, 7.564, 6.902], [0.999, 8.619, 10.273], [7.838, 1.337, 8.492], [1.547, 3.163, 9.619], [0.014, 3.586, 9.641], [4.456, 1.588, 6.485], [9.163, 1.359, 10.655], [4.912, 6.966, 11.927], [9.273, 0.828, 12.191], [5.673, 5.815, 9.757], [4.558, 9.67, 9.638], [3.988, 10.35, 10.968], [6.916, 2.445, 12.679], [0.028, 6.51, 5.753], [9.9, 7.642, 12.144], [10.154, 7.907, 7.907], [0.974, 7.862, 11.705], [5.563, 3.87, 5.48], [4.366, 4.037, 7.778], [5.672, 1.559, 15.415], [4.326, 9.26, 6.533], [7.028, 4.199, 6.182], [9.311, 4.619, 9.334], [8.981, 8.948, 9.936], [3.38, 8.829, 8.898], [7.637, 2.713, 6.39], [5.715, 8.564, 9.898], [5.872, 1.871, 13.791], [1.472, 2.885, 6.45], [1.838, 6.538, 11.716], [7.378, 7.426, 11.389], [5.894, 7.173, 10.676], [0.607, 7.782, 6.584], [2.062, 4.941, 11.976], [0.201, 0.11, 6.705], [8.623, 8.468, 11.446], [6.961, 4.072, 12.722], [4.167, 2.091, 15.837], [5.072, 4.844, 15.311], [1.409, 9.412, 15.65], [1.792, 2.91, 8.042], [9.182, 0.542, 6.393], [5.36, 8.91, 16.096], [7.896, 2.07, 9.925], [9.522, 5.233, 7.803], [6.708, 1.976, 11.093], [2.388, 4.286, 10.494], [10.381, 8.952, 9.139], [7.81, 1.194, 6.89], [5.103, 0.162, 6.926], [3.623, 8.076, 7.472], [8.014, 3.629, 9.503], [8.42, 1.907, 13.078], [5.194, 0.178, 8.534], [0.514, 9.245, 5.869], [6.644, 5.122, 7.477], [0.252, 3.848, 5.977], [9.777, 5.136, 6.216], [2.233, 9.054, 14.273], [0.688, 4.377, 12.631], [8.309, 4.967, 5.494], [3.635, 1.936, 20.711], [5.431, 8.517, 22.695], [5.432, 5.798, 22.511], [1.935, 7.053, 24.093], [1.934, 5.799, 22.511], [0.247, 1.927, 20.66], [8.88, 5.918, 20.341], [5.429, 1.797, 24.084], [7.215, 9.996, 20.866], [3.68, 0.504, 24.449], [3.426, 5.899, 16.864], [7.18, 9.635, 22.981], [0.182, 4.39, 22.999], [1.929, 3.272, 22.702], [3.693, 8.673, 19.182], [7.178, 2.944, 24.518], [8.928, 1.797, 24.087], [8.931, 3.276, 22.706], [7.217, 1.906, 20.254], [3.644, 3.369, 19.28], [0.195, 7.129, 20.495], [7.18, 8.199, 24.515], [1.925, 0.549, 22.498], [8.935, 5.803, 22.517], [8.928, 0.55, 22.498], [1.933, 8.519, 22.695], [1.946, 9.96, 18.701], [0.179, 2.944, 24.52], [5.43, 0.546, 22.497], [9.395, 4.594, 14.943], [3.681, 4.387, 22.991], [1.918, 0.718, 20.368], [0.129, 4.61, 20.868], [5.454, 5.957, 20.394], [3.683, 8.201, 24.514], [1.955, 6.076, 20.39], [5.432, 6.177, 16.943], [0.269, 3.363, 19.224], [7.136, 7.136, 20.638], [3.73, 4.637, 20.878], [5.432, 7.051, 24.094], [3.573, 9.888, 20.834], [2.041, 7.445, 18.708], [5.258, 7.269, 18.772], [7.178, 0.503, 24.454], [3.684, 5.756, 24.466], [9.195, 2.153, 18.661], [1.948, 4.628, 18.966], [2.005, 2.114, 18.686], [3.682, 9.636, 22.977], [7.199, 4.656, 20.702], [0.07, 7.728, 17.072], [7.182, 5.756, 24.471], [9.082, 9.919, 18.853], [8.932, 8.522, 22.703], [0.262, 9.868, 20.792], [8.981, 0.829, 20.313], [5.432, 3.271, 22.7], [0.189, 5.756, 24.474], [1.928, 1.797, 24.086], [8.872, 7.292, 18.796], [5.458, 0.89, 20.377], [1.996, 7.348, 16.52], [0.316, 0.801, 12.622], [0.183, 9.637, 22.979], [0.176, 0.502, 24.454], [8.934, 7.054, 24.099], [0.124, 8.526, 19.012], [7.181, 4.39, 22.996], [5.298, 7.54, 15.177], [3.679, 2.945, 24.515], [0.186, 8.2, 24.513], [3.671, 7.174, 20.647], [7.228, 5.291, 17.054], [7.192, 8.677, 19.053], [8.516, 9.852, 12.3], [9.346, 4.739, 18.612], [5.326, 9.966, 18.975], [1.595, 2.503, 15.87], [3.077, 10.444, 14.114], [2.789, 4.323, 15.301], [9.124, 5.102, 12.828], [5.188, 4.736, 18.678], [5.185, 2.166, 18.728], [9.273, 5.934, 16.432], [1.603, 8.96, 12.738], [2.39, 0.721, 12.057], [5.706, 5.9, 13.584], [3.238, 4.67, 13.093], [1.116, 5.654, 15.849], [7.181, 3.214, 18.306], [3.905, 8.869, 16.942], [2.447, 0.814, 16.492], [6.778, 2.225, 16.387], [2.705, 7.563, 14.597], [6.632, 8.326, 16.95]]}, "structure_after_r2SCAN": {"cell_angstrom": [10.5, 10.5, 30.0], "elements": "Si O O Si O O O O O O O O O O Si O O O O Si O Si O Si O O O Si O O Si O Si Si O O O O O Si O O Si Si Si Si Si O O O O O O Si Si O O O Si Si Si Si O O O O O O Si Si O O O O O Hf O O Hf Hf O O O Hf Hf O Hf O Hf O O Hf O O O O O O O O O O Hf Hf O Hf O Hf Hf Hf O O Hf O O O O O O O O Hf O O O O O O Hf O O Hf O Hf Hf O Hf O Hf Hf Hf O O O O O Ce O O O O O Ce Ce O O Ce O Ce Ce O O Ce O Ce O O O", "tags": "011000001100101101111111010100100110011011101011111001101100001100000110122221121212221222111222221221211121111121112211121121211222111122212122111111111111111111111111", "positions_angstrom": [[5.218, 5.362, 8.245], [8.153, 6.185, 14.038], [9.328, 5.576, 10.618], [4.324, 3.213, 6.356], [1.137, 1.319, 6.172], [6.629, 0.207, 6.374], [0.399, 10.289, 8.326], [4.559, 6.758, 7.686], [1.83, 1.72, 10.345], [5.703, 10.124, 15.257], [2.836, 3.386, 5.714], [2.194, 7.564, 6.902], [1.029, 8.52, 10.175], [7.838, 1.337, 8.492], [1.538, 3.116, 9.597], [0.019, 3.564, 9.67], [4.456, 1.588, 6.485], [9.173, 1.341, 10.669], [4.91, 7.011, 11.88], [9.258, 0.749, 12.186], [5.684, 5.818, 9.757], [4.566, 9.667, 9.627], [3.995, 10.348, 10.96], [6.908, 2.345, 12.612], [0.028, 6.51, 5.753], [9.94, 7.644, 12.116], [10.154, 7.907, 7.907], [0.98, 7.789, 11.602], [5.563, 3.87, 5.48], [4.366, 4.037, 7.778], [5.668, 1.282, 15.233], [4.326, 9.26, 6.533], [7.028, 4.199, 6.182], [9.327, 4.612, 9.337], [8.997, 8.95, 9.958], [3.38, 8.829, 8.898], [7.637, 2.713, 6.39], [5.75, 8.583, 9.871], [5.808, 1.733, 13.636], [1.472, 2.885, 6.45], [1.787, 6.428, 11.605], [7.389, 7.38, 11.394], [5.917, 7.195, 10.646], [0.607, 7.782, 6.584], [2.217, 4.885, 11.859], [0.201, 0.11, 6.705], [8.636, 8.422, 11.454], [7.004, 3.968, 12.647], [4.178, 1.742, 15.744], [5.007, 4.622, 15.047], [1.429, 9.247, 15.405], [1.792, 2.91, 8.042], [9.182, 0.542, 6.393], [5.374, 8.652, 15.815], [7.914, 2.051, 9.914], [9.522, 5.233, 7.803], [6.699, 1.901, 11.035], [2.446, 4.225, 10.386], [10.381, 8.952, 9.139], [7.81, 1.194, 6.89], [5.103, 0.162, 6.926], [3.623, 8.076, 7.472], [8.029, 3.625, 9.538], [8.405, 1.837, 13.066], [5.194, 0.178, 8.534], [0.514, 9.245, 5.869], [6.644, 5.122, 7.477], [0.252, 3.848, 5.977], [9.777, 5.136, 6.216], [2.315, 8.909, 14.066], [1.078, 4.19, 12.793], [8.309, 4.967, 5.494], [3.571, 1.692, 20.379], [5.402, 8.261, 22.371], [5.403, 5.542, 22.187], [1.905, 6.796, 23.769], [1.904, 5.543, 22.187], [0.232, 1.687, 20.329], [8.847, 5.675, 20.029], [5.4, 1.541, 23.76], [7.181, 9.758, 20.549], [3.65, 0.248, 24.125], [3.288, 5.666, 16.53], [7.151, 9.378, 22.657], [0.152, 4.134, 22.675], [1.899, 3.016, 22.378], [3.671, 8.427, 18.893], [7.148, 2.688, 24.194], [8.898, 1.541, 23.763], [8.901, 3.019, 22.382], [7.199, 1.654, 19.959], [3.602, 3.127, 18.955], [0.167, 6.873, 20.203], [7.15, 7.942, 24.191], [1.895, 0.292, 22.174], [8.905, 5.547, 22.193], [8.898, 0.294, 22.174], [1.903, 8.263, 22.371], [1.949, 9.733, 18.373], [0.149, 2.687, 24.196], [5.4, 0.29, 22.173], [9.423, 4.189, 14.848], [3.651, 4.131, 22.667], [1.887, 0.473, 20.058], [0.086, 4.356, 20.543], [5.414, 5.713, 20.085], [3.653, 7.944, 24.19], [1.922, 5.829, 20.081], [5.331, 5.902, 16.688], [0.217, 3.138, 18.906], [7.095, 6.876, 20.33], [3.696, 4.382, 20.55], [5.402, 6.794, 23.77], [3.548, 9.643, 20.521], [2.006, 7.211, 18.415], [5.219, 7.037, 18.483], [7.148, 0.246, 24.13], [3.655, 5.499, 24.142], [9.156, 1.918, 18.366], [1.901, 4.388, 18.645], [1.959, 1.878, 18.315], [3.652, 9.379, 22.653], [7.155, 4.386, 20.336], [0.015, 7.597, 16.792], [7.152, 5.5, 24.147], [9.052, 9.687, 18.555], [8.902, 8.265, 22.379], [0.247, 9.62, 20.474], [8.953, 0.586, 20.006], [5.402, 3.015, 22.376], [0.16, 5.5, 24.15], [1.898, 1.541, 23.762], [8.851, 7.059, 18.51], [5.425, 0.646, 20.068], [1.92, 7.212, 16.254], [0.297, 0.691, 12.626], [0.153, 9.381, 22.655], [0.147, 0.246, 24.13], [8.904, 6.798, 23.775], [0.075, 8.289, 18.74], [7.151, 4.133, 22.672], [5.279, 7.293, 14.888], [3.649, 2.688, 24.191], [0.156, 7.944, 24.189], [3.635, 6.93, 20.354], [7.141, 5.07, 16.803], [7.159, 8.436, 18.755], [8.471, 9.801, 12.306], [9.295, 4.512, 18.295], [5.291, 9.738, 18.656], [1.624, 2.35, 15.443], [3.164, 10.296, 13.979], [2.546, 4.244, 14.922], [9.233, 4.831, 12.839], [5.09, 4.515, 18.341], [5.181, 1.954, 18.474], [9.108, 5.813, 16.123], [1.694, 8.903, 12.552], [2.386, 0.721, 12.036], [5.633, 5.698, 13.373], [3.536, 4.709, 12.806], [0.983, 5.612, 15.446], [7.171, 2.992, 18.061], [3.916, 8.609, 16.65], [2.395, 0.64, 16.292], [6.8, 1.931, 16.174], [2.725, 7.398, 14.346], [6.638, 8.035, 16.647]]}, "run_times": ["melt and quench of 2 cells with the learned potential PET-MAD, 64 runs (168 atoms): 2,114 to 5,692 s each on 4 vCPUs (AMD EPYC, Intel Xeon).", "r²SCAN relaxation, 128 runs (168 atoms): 595 to 18,327 s each on 16 vCPUs (AMD EPYC, Intel Xeon).", "HSE06 single point, 4 runs (168 atoms): 548 to 1,435 s each on 16 vCPUs (AMD EPYC, Intel Xeon)."]}